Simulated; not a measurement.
{"formula": "MgMnHfS4", "space_group": "Imma", "property": "band gap", "method": {"name": "HSE06, without phonons or spin–orbit coupling, but for the values that name the coupling", "program": "dft", "known_error": "In our tests on eight chalcogenides of divalent manganese, HSE06 missed the measured gap by 0.3 eV on average, and was about 1 eV too narrow in the one oxide."}, "notes": ["Whether the gap is direct is judged in the zone of the magnetic cell, which is twice as large as the crystal's primitive cell and folds its bands.", "HSE06 can hold up moments and open a false gap in a compound that is really a metal, as many with one d electron or a mixed valence are.", "That is with the moments along c, and is only an estimate, since a magnet's band edges may be other states in the two methods.", "The remaining notes are on the crystal's structure and ground state.", "r²SCAN can choose the wrong magnetic order, or give one to a crystal that really has none."], "values": {"band_gap_eV": 1.28, "gap_type": "direct", "least_direct_gap_eV": 1.28, "band_gap_with_spin_orbit_eV": 1.28}, "structure": {"cell": {"a": 7.431, "b": 7.496, "c": 10.738}, "sites": [["Mg", "4e", 0, 0.25, 0.6403], ["Mn", "4c", 0.25, 0.25, 0.25], ["Hf", "4a", 0, 0, 0], ["S", "8h", 0, 0.0189, 0.2354], ["S", "8i", 0.2361, 0.25, 0.0016]], "relaxed_in": "r²SCAN", "starting_structure": "a calculated one from the Alexandria database"}, "ground_state": {"method": "r²SCAN", "program": "dft", "energy_above_hull_meV_per_atom": 44, "band_gap_eV": 0.48, "band_gap_with_spin_orbit_eV": 0.49, "magnetic_order": "antiferromagnetic"}, "notes_on_the_results": {"notes": ["Spin–orbit coupling doesn't change the gap in r²SCAN on this structure, and so is taken not to change HSE06's."]}, "run_times": {"this_property": ["HSE06 single point with band energies (28 atoms, 18 k-points, bands at 4 k-points, spin-polarised): 86 s on 32 vCPUs (Intel Xeon)."]}}